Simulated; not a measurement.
{"material": "amorphous Y₁O₁.₂₉N₀.₁₄ on monolayer WS₂", "family": "amorphous insulators on monolayer channels", "design": {"channel": "WS2", "host": "Y", "guest": "Y", "share": 0.4, "nitrogen": 0.1}, "what": "one periodic stack of amorphous Y₁O₁.₂₉N₀.₁₄ and monolayer WS₂, with two interfaces", "formula": "W12Y45H8N7O61S24", "method": "A stack is periodic, with one perfect trigonal prismatic sheet of 12 formula units between the two faces of a film of the insulator. The film was melted and quenched alone by the learned potential PET-MAD, with every mass set to 25 u, and four hydrogens on each face, which extra anions balance (two H₂O in an oxide). Restraints kept it within 21 Å, the anions apart, and each hydrogen on an anion near its face. That potential, with D3's dispersion, laid the sheet on the film and set the stack's height. Then r²SCAN+rVV10 relaxed its atoms for up to about eight steps at Γ, and r²SCAN at one other k-point lined up the sheet and the film's middle by the potentials at their atoms. The insulator's edges are medians over 6 cells of the glass alone, which PET-MAD quenched and r²SCAN relaxed. They are from PBE0 with 1/ε∞ of exact exchange, in one snapshot of PET-MAD's zero-point and 300 K vibrations. The sheet is cut from the 2H crystal, as r²SCAN+rVV10 relaxes that. Its edges are the free sheet's in HSE06, each moved as spin–orbit coupling moves r²SCAN's. The code is our DFT code, but for the crystal, the spin–orbit shifts and the glass's ε∞, which are VASP's.", "check_against_measurements": {"summary": "This method failed its check, against 20 barriers for holes by photoemission on MoS₂ and WS₂ of one or more layers. A change of insulator was 1.31 eV off (root mean square), where 0.5 was allowed and predicting no change gives 1.28. The values were 1.0 eV off, and the worst, one each of TiO₂ and ZnO, 2.5 eV. Three changes of channel on silica were 0.95 eV off, against 0.57. Six conduction edges by internal photoemission were from 0.4 eV too low to 1.4 eV too high. These figures are from before hydrogen was tethered to the anions in the melt. The channel's gap, which the barrier for electrons subtracts, is unchecked, as are the density, the permittivity and the bonds.", "properties": {}}, "caveats": ["The barriers rest on the dipoles of the film's faces, which the potential and the assumed amount of hydrogen set, and the standard errors leave that out. The potential feels no long-range field, and nothing keeps a film unpolarised. So a stack's barriers are for the film's middle, between faces whose own can differ by 2 eV. An insulator that is grown on a sheet may meet it quite differently, and its screening of the sheet's gap isn't included.", "A stack has a gap if r²SCAN gives it over 0.3 eV at its one k-point. The others are averaged in, and the mean is unsound if they are the majority.", "By our own rule, a cell is partly crystallised if its cations' strongest Bragg peak is over half a perfect crystal's. Glassy ones have 0.15 to 0.4 of it, and some lie between.", "The hybrid's gaps of these glasses can miss those of real films by about 2 eV either way. Silica's is 9.9 eV against a measured 8.9 (Afanas'ev and Stesmans, 2000).", "The quick quench leaves defects in some films, such as molecules of water, or silicon with under four anions."], "against_photoemission": "This very pair wasn't compared. In the check's Y₂O₃ on monolayer WS₂, the barrier for holes is 1.40 eV below one group's measured value. Nitrogen moves the valence edge, and this design may miss by another amount.", "this_stack": {"electron_barrier_ev": 2.985, "hole_barrier_ev": -0.77, "r2scan_gap_at_one_k_point_ev": 0.357}, "mean_of_all_stacks": {"electron_barrier_ev": null, "hole_barrier_ev": null, "percent_with_a_gap": 37.5}, "partly_crystallised": false, "strongest_bragg_peak_of_the_cations": 0.435, "closest_pair_across_without_hydrogen": {"atoms": "S–O", "angstrom": 2.72}, "hydrogens_on_no_anion": 0, "oxygens_with_two_or_more_hydrogens": 0, "quench_ps": 14.1, "structure_from_learned_potential": {"lattice_angstrom": [[10.97, 0.0, 0.0], [-5.485, 9.5, 0.0], [0.0, 0.0, 24.192]], "sites_fractional": [["W", 0.1723, 0.6742, 0.0522], ["S", 0.8371, 0.3406, 0.9902], ["S", 0.8383, 0.3409, 0.1181], ["W", 0.3386, 0.0062, 0.0536], ["S", 0.0051, 0.6731, 0.9878], ["S", 0.0068, 0.6754, 0.1169], ["W", 0.173, 0.1739, 0.0535], ["S", 0.8386, 0.841, 0.9885], ["S", 0.8406, 0.8396, 0.1174], ["W", 0.3386, 0.5052, 0.0525], ["S", 0.0058, 0.1733, 0.9893], ["S", 0.0054, 0.1741, 0.1185], ["W", 0.5034, 0.8386, 0.054], ["S", 0.1712, 0.5059, 0.988], ["S", 0.1733, 0.5078, 0.1165], ["W", 0.5048, 0.3404, 0.0541], ["S", 0.1737, 0.0082, 0.9883], ["S", 0.1713, 0.0059, 0.1177], ["W", 0.6721, 0.6743, 0.0531], ["S", 0.34, 0.3389, 0.9884], ["S", 0.3381, 0.3406, 0.1182], ["W", 0.8395, 0.0065, 0.0541], ["S", 0.5049, 0.6734, 0.9884], ["S", 0.5034, 0.6716, 0.1177], ["W", 0.6727, 0.1728, 0.0553], ["S", 0.3399, 0.8413, 0.9881], ["S", 0.3371, 0.8395, 0.1178], ["W", 0.8394, 0.508, 0.0534], ["S", 0.5095, 0.1752, 0.9915], ["S", 0.5047, 0.1731, 0.1188], ["W", 0.0062, 0.8405, 0.0524], ["S", 0.6719, 0.5064, 0.9889], ["S", 0.6729, 0.5087, 0.1171], ["W", 0.0051, 0.3398, 0.0534], ["S", 0.6705, 0.005, 0.9911], ["S", 0.6718, 0.0046, 0.1187], ["Y", 0.5614, 0.227, 0.4157], ["Y", 0.907, 0.9833, 0.3801], ["O", 0.6661, 0.133, 0.2344], ["Y", 0.9971, 0.9388, 0.777], ["O", 0.7994, 0.65, 0.4773], ["O", 0.3528, 0.1224, 0.2472], ["O", 0.7692, 0.7929, 0.7847], ["O", 0.8189, 0.1778, 0.8918], ["O", 0.0375, 0.7769, 0.7529], ["O", 0.1309, 0.817, 0.353], ["O", 0.4938, 0.969, 0.6035], ["Y", 0.3251, 0.5898, 0.8287], ["O", 0.0503, 0.2149, 0.3946], ["Y", 0.3749, 0.9551, 0.8101], ["Y", 0.8223, 0.7373, 0.2648], ["O", 0.2571, 0.2381, 0.7467], ["O", 0.8038, 0.7494, 0.3523], ["O", 0.5544, 0.6705, 0.5442], ["O", 0.0159, 0.0032, 0.6865], ["Y", 0.2151, 0.211, 0.4447], ["Y", 0.6789, 0.9341, 0.777], ["Y", 0.4566, 0.1292, 0.5439], ["O", 0.0446, 0.1177, 0.5161], ["O", 0.0444, 0.9362, 0.4352], ["O", 0.4607, 0.5277, 0.7878], ["N", 0.156, 0.4656, 0.7652], ["Y", 0.5849, 0.9307, 0.3992], ["O", 0.511, 0.4283, 0.6822], ["O", 0.3593, 0.9939, 0.7273], ["O", 0.9086, 0.563, 0.5916], ["O", 0.601, 0.2577, 0.3205], ["Y", 0.1059, 0.1007, 0.5999], ["Y", 0.3928, 0.1905, 0.6899], ["N", 0.6073, 0.3752, 0.5354], ["Y", 0.4777, 0.0189, 0.2842], ["Y", 0.8924, 0.8667, 0.5058], ["O", 0.4387, 0.008, 0.3746], ["Y", 0.8554, 0.1495, 0.4997], ["Y", 0.5154, 0.8702, 0.5234], ["O", 0.883, 0.3912, 0.8203], ["O", 0.0212, 0.8672, 0.5795], ["O", 0.1552, 0.7079, 0.651], ["Y", 0.4687, 0.3572, 0.3145], ["O", 0.1719, 0.5578, 0.5522], ["Y", 0.726, 0.2897, 0.7415], ["Y", 0.6658, 0.5657, 0.7528], ["O", 0.5715, 0.8808, 0.31], ["O", 0.9269, 0.1049, 0.7903], ["O", 0.7504, 0.6716, 0.6615], ["O", 0.856, 0.2883, 0.5706], ["O", 0.1813, 0.0318, 0.8362], ["Y", 0.0141, 0.2911, 0.8427], ["Y", 0.116, 0.6571, 0.2912], ["Y", 0.0206, 0.4449, 0.6265], ["O", 0.3765, 0.4838, 0.2823], ["Y", 0.0453, 0.2172, 0.7136], ["O", 0.9687, 0.3629, 0.4639], ["Y", 0.6737, 0.2651, 0.8662], ["O", 0.033, 0.7922, 0.2465], ["Y", 0.2532, 0.8989, 0.4326], ["O", 0.398, 0.7625, 0.4453], ["O", 0.318, 0.8964, 0.5209], ["Y", 0.5663, 0.517, 0.4802], ["O", 0.4342, 0.1407, 0.875], ["N", 0.4193, 0.6556, 0.6485], ["Y", 0.9079, 0.3382, 0.3757], ["O", 0.4426, 0.8036, 0.7847], ["Y", 0.9077, 0.6542, 0.3966], ["O", 0.3298, 0.7921, 0.2537], ["O", 0.6126, 0.2404, 0.6609], ["Y", 0.9775, 0.755, 0.6642], ["O", 0.6517, 0.9396, 0.6904], ["Y", 0.1955, 0.5466, 0.4497], ["O", 0.256, 0.1961, 0.3416], ["N", 0.5971, 0.3553, 0.7978], ["Y", 0.0302, 0.5791, 0.7721], ["O", 0.1989, 0.7153, 0.8462], ["O", 0.7576, 0.9705, 0.5714], ["Y", 0.3671, 0.2985, 0.8252], ["Y", 0.8402, 0.4486, 0.5067], ["O", 0.7827, 0.0983, 0.3567], ["Y", 0.7662, 0.3593, 0.2556], ["O", 0.7767, 0.414, 0.42], ["Y", 0.3855, 0.8316, 0.6758], ["O", 0.8803, 0.2603, 0.6874], ["O", 0.6561, 0.4915, 0.246], ["O", 0.3534, 0.1256, 0.464], ["O", 0.9546, 0.2738, 0.2749], ["Y", 0.1295, 0.738, 0.5556], ["Y", 0.682, 0.4531, 0.6228], ["Y", 0.467, 0.7035, 0.2546], ["O", 0.9569, 0.9933, 0.2889], ["O", 0.4958, 0.3916, 0.4028], ["Y", 0.3415, 0.4764, 0.7056], ["O", 0.687, 0.8087, 0.2285], ["O", 0.8478, 0.5105, 0.7123], ["O", 0.235, 0.3771, 0.8672], ["Y", 0.149, 0.9831, 0.2939], ["O", 0.7622, 0.9275, 0.4523], ["O", 0.3132, 0.4273, 0.4845], ["O", 0.0712, 0.6704, 0.4663], ["Y", 0.7786, 0.0308, 0.2653], ["Y", 0.1642, 0.3398, 0.319], ["Y", 0.3263, 0.5026, 0.573], ["O", 0.8885, 0.5151, 0.3196], ["O", 0.3152, 0.1411, 0.6068], ["O", 0.9996, 0.4924, 0.2226], ["Y", 0.6462, 0.7761, 0.6278], ["N", 0.1673, 0.3348, 0.6366], ["N", 0.6184, 0.0875, 0.4806], ["Y", 0.715, 0.1135, 0.6269], ["N", 0.138, 0.5064, 0.3587], ["O", 0.6185, 0.0976, 0.8041], ["H", 0.6138, 0.4892, 0.2107], ["H", 0.0374, 0.5167, 0.186], ["H", 0.3535, 0.1218, 0.2073], ["H", 0.9881, 0.35, 0.2468], ["H", 0.7905, 0.0989, 0.9157], ["H", 0.1675, 0.0137, 0.8753], ["H", 0.1532, 0.7116, 0.8807], ["H", 0.3872, 0.1069, 0.91]]}, "structure_after_r2scan": {"lattice_angstrom": [[10.97, 0.0, 0.0], [-5.485, 9.5, 0.0], [0.0, 0.0, 24.192]], "sites_fractional": [["W", 0.2273, 0.689, 0.0519], ["S", 0.8931, 0.3572, 0.9882], ["S", 0.8932, 0.3534, 0.1167], ["W", 0.3943, 0.0221, 0.0521], ["S", 0.0601, 0.6885, 0.9869], ["S", 0.0622, 0.6914, 0.1164], ["W", 0.227, 0.1895, 0.0516], ["S", 0.8926, 0.8551, 0.987], ["S", 0.8929, 0.8541, 0.1176], ["W", 0.3923, 0.5209, 0.0512], ["S", 0.0588, 0.1878, 0.9869], ["S", 0.061, 0.1891, 0.117], ["W", 0.5591, 0.8538, 0.0534], ["S", 0.2264, 0.5226, 0.9866], ["S", 0.2267, 0.522, 0.117], ["W", 0.5602, 0.3558, 0.052], ["S", 0.2266, 0.0218, 0.9874], ["S", 0.2263, 0.0219, 0.1163], ["W", 0.7264, 0.6888, 0.0521], ["S", 0.394, 0.3551, 0.9864], ["S", 0.3932, 0.3553, 0.1169], ["W", 0.8934, 0.0209, 0.0526], ["S", 0.5597, 0.6892, 0.9871], ["S", 0.5574, 0.6851, 0.1171], ["W", 0.7276, 0.1874, 0.0527], ["S", 0.3948, 0.8558, 0.9872], ["S", 0.3926, 0.8556, 0.1177], ["W", 0.8947, 0.5228, 0.0526], ["S", 0.564, 0.1899, 0.9878], ["S", 0.5605, 0.1893, 0.1173], ["W", 0.059, 0.855, 0.0518], ["S", 0.7275, 0.522, 0.987], ["S", 0.7277, 0.5228, 0.1169], ["W", 0.0605, 0.3554, 0.0517], ["S", 0.7248, 0.0181, 0.989], ["S", 0.7273, 0.0209, 0.1182], ["Y", 0.5425, 0.2215, 0.4186], ["Y", 0.8969, 0.9824, 0.381], ["O", 0.6444, 0.1278, 0.2352], ["Y", 0.977, 0.9249, 0.7814], ["O", 0.7801, 0.6447, 0.4789], ["O", 0.3366, 0.1168, 0.2463], ["O", 0.7477, 0.7986, 0.7914], ["O", 0.823, 0.1945, 0.8959], ["O", 0.9386, 0.7229, 0.7557], ["O", 0.1127, 0.8153, 0.3506], ["O", 0.4746, 0.9548, 0.6046], ["Y", 0.3168, 0.5942, 0.8242], ["O", 0.0362, 0.2139, 0.3951], ["Y", 0.3644, 0.9559, 0.8124], ["Y", 0.8008, 0.7329, 0.2658], ["O", 0.2511, 0.2321, 0.7519], ["O", 0.7856, 0.7467, 0.3527], ["O", 0.5377, 0.6675, 0.5441], ["O", 0.0094, 0.9923, 0.6903], ["Y", 0.2065, 0.2163, 0.4452], ["Y", 0.6702, 0.94, 0.7759], ["Y", 0.4384, 0.1202, 0.5455], ["O", 0.0326, 0.1147, 0.5154], ["O", 0.0207, 0.9196, 0.4356], ["O", 0.4588, 0.5341, 0.787], ["N", 0.1495, 0.4568, 0.7645], ["Y", 0.5733, 0.9314, 0.402], ["O", 0.5008, 0.4158, 0.6846], ["O", 0.3356, 0.9832, 0.7304], ["O", 0.8989, 0.5662, 0.5898], ["O", 0.58, 0.2522, 0.3231], ["Y", 0.0899, 0.0949, 0.5993], ["Y", 0.3735, 0.1785, 0.69], ["N", 0.5871, 0.3682, 0.5374], ["Y", 0.4579, 0.0143, 0.2875], ["Y", 0.8712, 0.8619, 0.5072], ["O", 0.4223, 0.0045, 0.3772], ["Y", 0.8432, 0.1481, 0.5019], ["Y", 0.4951, 0.8617, 0.5241], ["O", 0.8792, 0.3939, 0.8143], ["O", 0.0044, 0.8623, 0.5795], ["O", 0.1303, 0.6895, 0.6706], ["Y", 0.4456, 0.3481, 0.3167], ["O", 0.1538, 0.5578, 0.5571], ["Y", 0.7164, 0.2863, 0.7402], ["Y", 0.6745, 0.5825, 0.7549], ["O", 0.5539, 0.8804, 0.3124], ["O", 0.9226, 0.1019, 0.7946], ["O", 0.7336, 0.6627, 0.6629], ["O", 0.8355, 0.2839, 0.573], ["O", 0.1513, 0.9577, 0.8403], ["Y", 0.0139, 0.3017, 0.8389], ["Y", 0.0945, 0.6497, 0.293], ["Y", 0.9951, 0.4381, 0.6307], ["O", 0.3553, 0.4737, 0.2819], ["Y", 0.0371, 0.2083, 0.7148], ["O", 0.9543, 0.3615, 0.4657], ["Y", 0.6736, 0.2773, 0.8639], ["O", 0.0095, 0.7846, 0.2435], ["Y", 0.2329, 0.8968, 0.4321], ["O", 0.3856, 0.7567, 0.4454], ["O", 0.3017, 0.8903, 0.52], ["Y", 0.5477, 0.5118, 0.4829], ["O", 0.4256, 0.1565, 0.8747], ["N", 0.4047, 0.6469, 0.6496], ["Y", 0.8909, 0.3347, 0.3788], ["O", 0.4353, 0.8084, 0.7828], ["Y", 0.8893, 0.6529, 0.399], ["O", 0.3097, 0.7868, 0.2547], ["O", 0.5915, 0.2236, 0.6622], ["Y", 0.9596, 0.7502, 0.6625], ["O", 0.6332, 0.9273, 0.6896], ["Y", 0.1817, 0.5448, 0.4493], ["O", 0.2325, 0.1851, 0.34], ["N", 0.6032, 0.3706, 0.7989], ["Y", 0.0267, 0.5792, 0.7601], ["O", 0.1868, 0.7141, 0.8364], ["O", 0.7502, 0.9655, 0.5721], ["Y", 0.3775, 0.3211, 0.8246], ["Y", 0.8187, 0.4409, 0.5085], ["O", 0.7699, 0.1, 0.3556], ["Y", 0.7459, 0.3543, 0.2598], ["O", 0.7576, 0.4107, 0.4217], ["Y", 0.3745, 0.8215, 0.6804], ["O", 0.8613, 0.2357, 0.6903], ["O", 0.6361, 0.4858, 0.2467], ["O", 0.3335, 0.1192, 0.4655], ["O", 0.9379, 0.2735, 0.2692], ["Y", 0.1098, 0.7321, 0.5525], ["Y", 0.6684, 0.4416, 0.6258], ["Y", 0.4453, 0.6982, 0.2615], ["O", 0.9364, 0.9873, 0.2878], ["O", 0.4655, 0.3796, 0.4056], ["Y", 0.3339, 0.467, 0.705], ["O", 0.6628, 0.8022, 0.2292], ["O", 0.8465, 0.4839, 0.697], ["O", 0.2347, 0.3887, 0.8691], ["Y", 0.1291, 0.9771, 0.2909], ["O", 0.7521, 0.9304, 0.4518], ["O", 0.2954, 0.4273, 0.4856], ["O", 0.0582, 0.6682, 0.4655], ["Y", 0.7582, 0.0267, 0.2671], ["Y", 0.1418, 0.3324, 0.318], ["Y", 0.3051, 0.4971, 0.5746], ["O", 0.8701, 0.5107, 0.323], ["O", 0.2944, 0.1251, 0.6078], ["O", 0.9684, 0.4982, 0.2196], ["Y", 0.6293, 0.7669, 0.6274], ["N", 0.1548, 0.3248, 0.638], ["N", 0.6048, 0.0839, 0.4816], ["Y", 0.6972, 0.102, 0.6277], ["N", 0.1235, 0.5034, 0.3579], ["O", 0.611, 0.1007, 0.8074], ["H", 0.581, 0.481, 0.2149], ["H", 0.9823, 0.5709, 0.1937], ["H", 0.343, 0.1144, 0.2066], ["H", 0.9707, 0.3421, 0.2391], ["H", 0.7829, 0.0941, 0.8936], ["H", 0.1509, 0.9803, 0.8787], ["H", 0.1257, 0.7268, 0.8615], ["H", 0.3736, 0.1199, 0.9086]]}, "definitions": "The barrier for holes is the channel's valence edge less the insulator's, and that for electrons is the insulator's conduction edge less the channel's. By our own rule, the glass's valence edge passes over one filled level for every 20 anions, which in oxides usually puts it 0.2 to 0.7 eV under the highest, and with nitrogen can put it further. Its conduction edge passes over up to as many empty levels that are spread over fewer than ten atoms.", "notes_on_the_results": {"why_null": "Most of this design's stacks have no gap, so charge can cross their interfaces and pin the line-up. The mean barriers are left null, as are those of each stack with no gap."}, "run_times": ["r²SCAN and HSE06 on the channel in our DFT code, 2 runs (3 to 12 atoms): 22 to 28 s each on 16 vCPUs (AMD EPYC, Intel Xeon).", "melt, quench and vibrations of the glass with PET-MAD, 6 runs (102 atoms): 1,821 to 2,378 s each on 4 vCPUs (AMD EPYC).", "r²SCAN relaxation of the glass in our DFT code, 6 runs (102 atoms): 200 to 579 s each on 16 vCPUs (AMD EPYC, Intel Xeon).", "levels of the glass in our DFT code, once with HSE06 and twice with dielectric-dependent PBE0, 6 runs (102 atoms): 327 to 630 s each on 16 vCPUs (AMD EPYC, Intel Xeon).", "melt and quench of the film with PET-MAD, 16 runs (121 atoms): 1,274 to 2,051 s each on 4 vCPUs (AMD EPYC, Intel Xeon).", "relaxation of the sheet on the film with PET-MAD and D3, 16 runs (157 atoms): 256 to 675 s each on 4 vCPUs (AMD EPYC, Intel Xeon).", "r²SCAN+rVV10 relaxation of the stack in our DFT code, 16 runs (157 atoms): 77 to 221 s each on 16 vCPUs (AMD EPYC, Intel Xeon)."]}